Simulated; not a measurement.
{"formula": "CuBe2GaTe4", "space_group": "I-42m", "property": "Bader charges", "method": {"name": "r²SCAN+rVV10, with Bader's analysis of the density", "program": "our DFT code", "known_error": "In our tests on over 100 crystals, our DFT code's and VASP's mean charges of an element differed by 0.01 e in the median, and by about 0.3 e at most, in perchlorates, where our DFT code's match a calculation with all the electrons."}, "notes": ["A Bader charge is not an oxidation state: in a salt it's usually smaller, and in an alloy it also counts how the atoms share the space.", "Our own script averages the atoms' charges, and gives any maximum of the density on a bond between two like atoms of a non-metal or metalloid to those atoms.", "The values leave out spin–orbit coupling.", "The remaining notes are on the crystal's structure and ground state.", "r²SCAN+rVV10 puts Cu's and Ag's filled d levels too high, so such a compound's gap is typically 0.6 to 1.1 eV too narrow, and can close.", "With spin–orbit coupling a gap in r²SCAN+rVV10 is usually too narrow, so it needn't be nearer the real one than the gap without."], "values": {"mean_charges_e": {"Cu": 0.19, "Be": 1.54, "Ga": 0.69, "Te": -0.99}, "mean_basin_volumes_Å3": {"Cu": 16.5, "Be": 3.2, "Ga": 17.4, "Te": 39.1}}, "structure": {"cell": {"a": 5.816, "c": 11.635}, "sites": [["Cu", "2a", 0, 0, 0], ["Be", "4d", 0, 0.5, 0.25], ["Ga", "2b", 0, 0, 0.5], ["Te", "8i", 0.2443, 0.2443, 0.1332]], "relaxed_in": "r²SCAN+rVV10", "starting_structure": "a calculated one, made by putting other elements into a structure from the Materials Project or the Crystallography Open Database and relaxing it with the learned potential PET-OMat"}, "ground_state": {"method": "r²SCAN+rVV10", "program": "our DFT code", "energy_above_hull_meV_per_atom": 18, "magnetic_order": "none"}, "run_times": {"this_property": ["Our DFT code, r²SCAN+rVV10 single point with Bader charges (8 atoms, 200 k-points): 23 s on 4 vCPUs (AMD EPYC)."]}}